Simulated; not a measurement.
{"series": "Ni(tmeda)* (tmeda is tetramethylethylenediamine, C6H16N2), on the clean faces of conductors", "what_changes": "the face", "about": "These values are gathered from the members' own records, and the series may have further members that aren't given here. A pair of members is compared in the methods that have both. The methods disagree on it if two put it in opposite orders, each by more than any stated margin, and it's otherwise too close to tell if one is within that margin. Signs are counted likewise. A percentage is null where the mean size is within the margin. Agreement between methods doesn't show that they're right.", "quantities": [{"quantity": "the energy of Ni(solid) + 6 CH4(g) + 2 NH3(g) → Ni(tmeda)* + 7 H2(g), in eV", "methods_and_checks": ["Plane-wave PAW DFT. rev-vdW-DF2 made the structures and vibrations, from starts that learned potentials proposed, and r²SCAN+rVV10, optB88-vdW and RPBE are single points on those structures. optB88-vdW is close kin to rev-vdW-DF2, so their agreement shows little, and RPBE has no dispersion, so it binds large fragments too weakly. A star marks what is adsorbed. Each fragment is alone in its cell on a clean face, where a film that grows is crowded and rough. Energies are electronic, with no zero-point energy unless they say so. Against 9 binding energies of H, O and small molecules on Ru, Rh and Ir, derived from measurements, the mean absolute error was 0.33 eV (29% of the mean size) in rev-vdW-DF2, 0.49 (43%) in r²SCAN+rVV10, 0.33 (29%) in optB88-vdW and 0.29 (25%) in RPBE. In rev-vdW-DF2, all of them were too strong. RPBE's error is mostly that of NH₃ and two alkanes, which it binds too weakly or not at all. In rev-vdW-DF2, 7 differences between them of over 0.2 eV (0.61 on average) were 25% off, and 100% had the right sign. So rev-vdW-DF2 missed our pass mark (0.2 eV and 25%, with differences under 50% off and 85% right in sign). Trends between faces are barely tested. No measured case had a halogen, a precursor or a large ligand, or was on Mo or a compound. In all 26 whole reactions that were checked against tabulated enthalpies (of metal halides, carbonyls and RuO₄), all four methods put the way from the gaseous precursor to the film too far uphill, by a mean 1.6 to 1.9 eV a molecule (47% to 57% of the mean size). Their spread doesn't show this error, and how it's shared among the steps is unknown."], "members": [{"member": "NiAl(100)", "rev-vdW-DF2": 3.55, "r²SCAN+rVV10": 4.27, "optB88-vdW": 3.37, "RPBE": 6.34}, {"member": "NiAl(110)", "rev-vdW-DF2": 4.72, "r²SCAN+rVV10": 5.38, "optB88-vdW": 4.54, "RPBE": 7.35}, {"member": "NiSi(010)", "rev-vdW-DF2": 3.47, "r²SCAN+rVV10": 3.84, "optB88-vdW": 3.41, "RPBE": 6.68}, {"member": "NiSi(111)", "rev-vdW-DF2": 3.07, "r²SCAN+rVV10": 3.46, "optB88-vdW": 3.0, "RPBE": 6.15}, {"member": "NiSi₂(111)", "rev-vdW-DF2": 3.86, "r²SCAN+rVV10": 4.38, "optB88-vdW": 3.78, "RPBE": 6.7}, {"member": "Ni₂Al₃(10-11)", "rev-vdW-DF2": 3.85, "r²SCAN+rVV10": 4.54, "optB88-vdW": 3.67, "RPBE": 6.47}, {"member": "δ-Ni₂Si(100)", "rev-vdW-DF2": 3.28, "r²SCAN+rVV10": 3.77, "optB88-vdW": 3.12, "RPBE": 6.3}], "agreement": {"margin": 0.05, "all methods but RPBE": {"on_each_member's_sign": {"agree": 7, "disagree": 0}, "on_each_pair's_order": {"agree": 19, "disagree": 1, "too_close_to_tell": 1}}, "all methods": {"on_each_member's_sign": {"agree": 7, "disagree": 0}, "on_each_pair's_order": {"agree": 16, "disagree": 3, "too_close_to_tell": 2}}, "r²SCAN+rVV10 against rev-vdW-DF2": {"on_each_member's_sign": {"agree": 7, "disagree": 0}, "on_each_pair's_order": {"agree": 20, "disagree": 0, "too_close_to_tell": 1}, "mean_difference": 0.549, "mean_absolute_difference_as_percent_of_the_mean_size": 14.9, "mean_absolute_difference_in_changes_between_members_as_percent_of_their_mean_size": 28.0}, "optB88-vdW against rev-vdW-DF2": {"on_each_member's_sign": {"agree": 7, "disagree": 0}, "on_each_pair's_order": {"agree": 19, "disagree": 0, "too_close_to_tell": 2}, "mean_difference": -0.13, "mean_absolute_difference_as_percent_of_the_mean_size": 3.5, "mean_absolute_difference_in_changes_between_members_as_percent_of_their_mean_size": 10.5}, "RPBE against rev-vdW-DF2": {"on_each_member's_sign": {"agree": 7, "disagree": 0}, "on_each_pair's_order": {"agree": 16, "disagree": 2, "too_close_to_tell": 3}, "mean_difference": 2.88, "mean_absolute_difference_as_percent_of_the_mean_size": 78.3, "mean_absolute_difference_in_changes_between_members_as_percent_of_their_mean_size": 44.7}}}]}